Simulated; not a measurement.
{"conductor": "Ta2N (anti-CdI2 type)", "space_group": "P-3m1 (164)", "shape": "a free-standing (01-11) film with both faces ending in Ta that, as cut, lies 0.18 Å above the next layer, of N", "atoms_in_the_bare_cut's_repeat": "Ta10N5", "nominal_thickness_nm_at_r²SCAN's_lattice": 1.17, "series": ["The (01-11) films of Ta2N (anti-CdI2 type) with both faces ending in Ta that, as cut, lies 0.18 Å above the next layer, of N", "Conductors' bare films of about 1.15 nm in thickness"], "about": "The ballistic conductance counts the channels that are open along the current, with the atoms at rest. It's the most that this perfect periodic structure could pass, with ideal contacts, and isn't a resistivity: a real line conducts far less once it's longer than a mean free path, and roughness can scatter its surface's states most.", "method": "Plane-wave PAW DFT in VASP, in r²SCAN, PBEsol, RPBE and PBEsol+SOC, at 450 eV, with the datasets N and Ta_pv, about 15 Å of vacuum and no dipole correction. The structure is r²SCAN's, and in PBEsol and RPBE it's scaled evenly to that method's own bulk volume, without being relaxed again. PBEsol+SOC adds spin–orbit coupling to PBEsol's converged potential, without further self-consistency. The self-consistent run, which gives the work function, has a Gaussian smearing of 0.06 eV, and k-points that span 60 Å or more. In its fixed potential we took the bands and their slopes at 150 k-points in r²SCAN. Our own script then continued each level linearly across its cell of that mesh, found the chemical potential at 300 K, and averaged the number of open channels over the electrons' energies. The bulk's values are calculated likewise, along the same direction. The nominal thickness is that of a layer that holds the conductor's atoms at the bulk's mean volume for an atom. The excess energy is at 0 K, over as much of the bulk crystal as its atoms make. 1 fΩ m² is 10⁻¹⁵ Ω m², and one quantum is 77.5 µS.", "structure_found_by": "It's a flat cut through the crystal. It keeps r²SCAN's bulk lattice along its plane, in the shortest repeat. PBEsol relaxed all its atoms, both as cut and from a shaken start with no symmetry. The shaken one ended no lower, to within 6 meV, so r²SCAN then relaxed the other. Longer repeats and other packings weren't searched, so it needn't be the lowest form, and a real film might reconstruct or break up. r²SCAN's relaxation has 0.1 eV of smearing, and k-points that span 40 Å or more. With those it also tried a start with parallel moments and one with mixed signs. No moment of 0.1 μB stayed that lowers the cell by 3 meV, so the final runs start with no spin.", "tests": "Our sums gave free electrons' exact conductance within 1% in one, two and three dimensions, but they can miscount at a node or a small gap, usually upwards, unless the mesh there is very fine. Several metals' bulk conductances are within about 1% of those that a second code, our DFT code, gave by another method, and CoSi's and CuAl2's within 3%. A finer mesh moved most tested bulks' by at most about 1%. In seven films, of Cu, Ru, Mo, NiAl, MoP, CoSi and NbAs, a cutoff of 600 eV, 5 Å more vacuum, denser k-points or a finer mesh for the bands moved r²SCAN's conductance by at most 1.1%, its excess energy by 0.4% and its work function by 0.03 eV (0.7%). ", "lab_check": "The conductance hasn't been checked against measurements. The work functions missed our check, on 24 clean faces of ten elements, in films of 1.5 nm or more, against Derry, Kern and Worth's recommended values (as arXiv:1902.07811 quotes them). On average r²SCAN's were 0.28 eV (5.9%) off, PBEsol's 0.20 eV (4.2%) and RPBE's 0.41 eV (8.7%), mostly too low, where our mark was 5%. Their changes between faces were 38 to 43% off, against a mark of 35%, though about 89% had the right sign.", "results": {"r²SCAN": {"ballistic_conductance_along": {"[2-1-10]": {"in_quanta_of_2e2_over_h_per_nm_of_width": 10.3, "per_area_of_the_cross_section_per_fOhm_m2": 0.68, "the_bulk's_per_fOhm_m2": 0.703, "over_the_bulk's": 0.966, "quanta_with_the_chemical_potential_shifted_by_eV": {"-0.2": 7.01, "-0.1": 8.19, "+0.1": 10.4, "+0.2": 10.8}, "conductivity_over_the_bulk's_if_all_states_had_one_lifetime": 0.673}, "[11-2-3]": {"in_quanta_of_2e2_over_h_per_nm_of_width": 8.69, "per_area_of_the_cross_section_per_fOhm_m2": 0.576, "the_bulk's_per_fOhm_m2": 0.868, "over_the_bulk's": 0.663, "quanta_with_the_chemical_potential_shifted_by_eV": {"-0.2": 6.96, "-0.1": 7.41, "+0.1": 10.1, "+0.2": 10.3}, "conductivity_over_the_bulk's_if_all_states_had_one_lifetime": 0.361}}, "density_of_states_at_the_chemical_potential_per_eV_and_atom_of_the_conductor": 0.597, "the_bulk's_density_of_states": 0.38, "work_function_eV": 3.71, "excess_energy_eV_per_atom": 0.279, "excess_energy_per_nominal_surface_J_m2": 1.95}, "PBEsol": {"lengths_scaled_by": 0.9957, "ballistic_conductance_along": {"[2-1-10]": {"in_quanta_of_2e2_over_h_per_nm_of_width": 9.94, "per_area_of_the_cross_section_per_fOhm_m2": 0.661, "the_bulk's_per_fOhm_m2": 0.692, "over_the_bulk's": 0.956, "quanta_with_the_chemical_potential_shifted_by_eV": {"-0.2": 7.3, "-0.1": 8.46, "+0.1": 9.33, "+0.2": 10.6}, "conductivity_over_the_bulk's_if_all_states_had_one_lifetime": 0.661}, "[11-2-3]": {"in_quanta_of_2e2_over_h_per_nm_of_width": 8.31, "per_area_of_the_cross_section_per_fOhm_m2": 0.553, "the_bulk's_per_fOhm_m2": 0.853, "over_the_bulk's": 0.648, "quanta_with_the_chemical_potential_shifted_by_eV": {"-0.2": 6.97, "-0.1": 7.47, "+0.1": 9.22, "+0.2": 10.7}, "conductivity_over_the_bulk's_if_all_states_had_one_lifetime": 0.346}}, "density_of_states_at_the_chemical_potential_per_eV_and_atom_of_the_conductor": 0.579, "the_bulk's_density_of_states": 0.377, "work_function_eV": 3.86, "excess_energy_eV_per_atom": 0.299, "excess_energy_per_nominal_surface_J_m2": 2.12}, "RPBE": {"lengths_scaled_by": 1.009, "ballistic_conductance_along": {"[2-1-10]": {"in_quanta_of_2e2_over_h_per_nm_of_width": 9.94, "per_area_of_the_cross_section_per_fOhm_m2": 0.652, "the_bulk's_per_fOhm_m2": 0.679, "over_the_bulk's": 0.96, "quanta_with_the_chemical_potential_shifted_by_eV": {"-0.2": 6.8, "-0.1": 8.08, "+0.1": 9.64, "+0.2": 10.5}, "conductivity_over_the_bulk's_if_all_states_had_one_lifetime": 0.655}, "[11-2-3]": {"in_quanta_of_2e2_over_h_per_nm_of_width": 8.59, "per_area_of_the_cross_section_per_fOhm_m2": 0.564, "the_bulk's_per_fOhm_m2": 0.838, "over_the_bulk's": 0.673, "quanta_with_the_chemical_potential_shifted_by_eV": {"-0.2": 6.91, "-0.1": 7.11, "+0.1": 9.87, "+0.2": 10.5}, "conductivity_over_the_bulk's_if_all_states_had_one_lifetime": 0.363}}, "density_of_states_at_the_chemical_potential_per_eV_and_atom_of_the_conductor": 0.621, "the_bulk's_density_of_states": 0.4, "work_function_eV": 3.61, "excess_energy_eV_per_atom": 0.237, "excess_energy_per_nominal_surface_J_m2": 1.63}, "PBEsol+SOC": {"lengths_scaled_by": 0.9957, "ballistic_conductance_along": {"[2-1-10]": {"in_quanta_of_2e2_over_h_per_nm_of_width": 8.38, "per_area_of_the_cross_section_per_fOhm_m2": 0.557, "the_bulk's_per_fOhm_m2": 0.655, "over_the_bulk's": 0.851, "quanta_with_the_chemical_potential_shifted_by_eV": {"-0.2": 7.09, "-0.1": 7.12, "+0.1": 8.52, "+0.2": 9.44}, "conductivity_over_the_bulk's_if_all_states_had_one_lifetime": 0.59}, "[11-2-3]": {"in_quanta_of_2e2_over_h_per_nm_of_width": 7.6, "per_area_of_the_cross_section_per_fOhm_m2": 0.505, "the_bulk's_per_fOhm_m2": 0.804, "over_the_bulk's": 0.629, "quanta_with_the_chemical_potential_shifted_by_eV": {"-0.2": 6.62, "-0.1": 6.91, "+0.1": 8.23, "+0.2": 9.2}, "conductivity_over_the_bulk's_if_all_states_had_one_lifetime": 0.334}}, "density_of_states_at_the_chemical_potential_per_eV_and_atom_of_the_conductor": 0.521, "the_bulk's_density_of_states": 0.367}}, "agreement_on_the_conductance_per_area": {"[2-1-10]": {"range_across_methods_as_percent_of_their_mean": 19, "it_is": "below the bulk's in every method"}, "[11-2-3]": {"range_across_methods_as_percent_of_their_mean": 13, "it_is": "below the bulk's in every method"}}, "inside_the_film": {"about": "In r²SCAN. The shares of the conductance along [2-1-10] weigh each state by its projections on the atoms' spheres, which favour d orbitals.", "layers": 15, "spacings_of_the_top_layers_in_the_bulk_and_here_A": [[0.177, -0.129], [0.177, 0.35], [1.985, 1.998]], "percent_of_the_conductance_by_layer_from_the_top": [["Ta", 9.9], ["N", 1.1], ["Ta", 7.5], ["Ta", 11.9], ["N", 1.2], ["Ta", 9.0], ["Ta", 8.7], ["N", 1.3], ["Ta", 8.7], ["Ta", 9.0], ["N", 1.2], ["Ta", 11.9], ["Ta", 7.5], ["N", 1.1], ["Ta", 9.9]]}, "structure_in_r²SCAN": {"repeat_A": [[3.0754, 0.0, 0.0], [1.5377, 5.5731, 0.0]], "currents'_directions": {"[2-1-10]": [1.0, 0.0, 0.0], "[11-2-3]": [0.266, 0.964, 0.0]}, "atoms_A": [["Ta", 4.613, 0.135, 7.668], ["N", 3.075, 1.602, 7.54], ["Ta", 3.075, -2.486, 7.89], ["Ta", 3.075, 1.498, 9.889], ["N", 3.075, -2.56, 9.996], ["Ta", 4.613, -1.038, 10.157], ["Ta", 3.075, -2.783, 12.202], ["N", 4.613, -1.273, 12.35], ["Ta", 3.075, 0.237, 12.498], ["Ta", 4.613, -1.508, 14.543], ["N", 3.075, 0.015, 14.704], ["Ta", 4.613, 1.529, 14.811], ["Ta", 3.075, -0.06, 16.81], ["N", 4.613, 1.425, 17.16], ["Ta", 1.538, -2.681, 17.032]]}, "run_times": ["r²SCAN relaxation of a bulk crystal, in VASP, 2 runs (3 atoms): 51 to 266 s each on 16 vCPUs (AMD EPYC).", "r²SCAN bands of a bulk crystal, in VASP (3 atoms): 279 s on 32 vCPUs (Intel Xeon).", "PBEsol relaxation of a bulk crystal, in VASP, 2 runs (3 atoms): 14 to 103 s each on 16 vCPUs (AMD EPYC).", "PBEsol bands of a bulk crystal, in VASP (3 atoms): 78 s on 32 vCPUs (AMD EPYC).", "RPBE relaxation of a bulk crystal, in VASP, 2 runs (3 atoms): 65 to 81 s each on 16 vCPUs (AMD EPYC).", "RPBE bands of a bulk crystal, in VASP (3 atoms): 139 s on 32 vCPUs (AMD EPYC).", "PBEsol bands with spin–orbit coupling of a bulk crystal, in VASP (3 atoms): 361 s on 32 vCPUs (Intel Xeon).", "PBEsol relaxation of a film, in VASP, 2 runs (15 atoms): 901 to 1,589 s each on 16 vCPUs (AMD EPYC).", "r²SCAN relaxation of a film, in VASP (15 atoms): 1,125 s on 16 vCPUs (Intel Xeon).", "r²SCAN single point of a film, in VASP, 2 runs (15 atoms): 859 to 910 s each on 16 vCPUs (AMD EPYC, Intel Xeon).", "r²SCAN bands of a film, in VASP (15 atoms): 2,122 s on 16 vCPUs (Intel Xeon).", "r²SCAN single point of a bulk crystal, in VASP (3 atoms): 471 s on 16 vCPUs (Intel Xeon).", "PBEsol bands of a film, in VASP (15 atoms): 1,122 s on 16 vCPUs (AMD EPYC).", "PBEsol single point of a bulk crystal, in VASP (3 atoms): 222 s on 16 vCPUs (AMD EPYC).", "RPBE bands of a film, in VASP (15 atoms): 1,111 s on 16 vCPUs (AMD EPYC).", "RPBE single point of a bulk crystal, in VASP (3 atoms): 357 s on 16 vCPUs (AMD EPYC).", "PBEsol bands with spin–orbit coupling of a film, in VASP (15 atoms): 4,008 s on 16 vCPUs (AMD EPYC)."]}